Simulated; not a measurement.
{"subject": "Segregation of Sb in place of Si to the (101) twin boundary of NiSi (MnP type)", "series": ["Guests in place of Si at the (101) twin boundary of NiSi (MnP type), in which the guest changes", "Sb in place of Si at the grain boundaries of NiSi (MnP type), in which the boundary changes"], "method": "Plane-wave PAW r²SCAN, at a cutoff of 480 eV, with no spin–orbit coupling, zero-point energy or entropy. The periodic cell has 224 sites and one guest for every 1.01 nm² of the boundary, 10.1 Å from its images. Its size is fixed, and its second boundary, whose atoms are held, is 13.3 Å away. The learned potential PET-MAD proposed forms at the boundary from 50 starts. r²SCAN relaxed 7 of those forms, mostly the likeliest to be lowest. The perfect crystal, in a cell of 96 sites, was searched likewise. Throughout, the perfect crystal included, the guest replaces one Si atom. It may prefer another sort of site, which isn't compared here. The boundary has more symmetry than the whole cell, so some of the forms that were relaxed may be near copies. Only the lowest of any that match is listed. A guest beside a vacancy wasn't tried, and a large one may lie lower there. Relaxations ran to 0.015 eV/Å, looser than the program's default, on 4 k-points with a Gaussian smearing of 0.25 eV. Each energy is a single point on 21 k-points, at a smearing of 0.15 eV, with a search for lower electronic states, extrapolated to no smearing. In those the program solves a few k-points and interpolates to the rest, which isn't its default, and the search's trials take a coarser mesh. The other cells' meshes are about as dense. The other methods are such single points on r²SCAN's lowest structures, scaled to their own volume of NiSi: PBEsol (360 eV, lengths × 0.9978) and RPBE (360 eV, lengths × 1.0162). Neighbours are an element's atoms up to 1.25 times as far as its nearest. A segregation energy is a form's energy less that of the guest's lowest form in the perfect crystal, so a negative one means that the boundary binds it. Whether the guest would dissolve or precipitate isn't tested.", "known_errors": "In our tests on 6 cases in conducting compounds, twice the area moved the lowest segregation energy by 0.03 eV on average (3% of the mean size, and at most 0.05 eV), and the change in the work of separation by 0.02 eV on average (2% of the mean size, and at most 0.03 eV). Harder searches on other potentials found a form over 0.05 eV lower, in the bulk or at the boundary, in 1 of 20 random cases, and on the faces in 1 of 20. The wider cells were of NiAl, RuAl and TiN, the searches were in those, ZrN and TaN, and neither had a silicide or an antisite.", "lab_check": "Too few measurements could be compared to pass or fail our segregation energies in conducting compounds. Against the only one, a loosely measured free energy in NiAl, r²SCAN bound the guest too strongly, by 438% of the measured size.", "clean_boundary": {"method": "r²SCAN", "crystal": "MnP type", "disorientation_deg": 85.01, "energy_J_m2": 0.573, "excess_volume_A": 0.15, "work_of_separation_J_m2": 3.5, "roomiest_hole_radius_A": 2.06, "roomiest_hole_radius_in_the_bulk_A": 1.93, "repeat_in_coincidence_cells": 2, "found_by": "A search of 978 trials on interatomic potentials, ranked by the learned PET-MAD, varied the grains' slide, the boundary's number of atoms and its repeat, at the crystal's composition. r²SCAN relaxed the lowest candidates, and this is the lowest of those that ended soundly, or the simplest that ties with it."}, "doubts": ["Some of these results are doubtful; see the notes after them."], "in_the_perfect_crystal": [{"form": "in place of Si", "r²SCAN": {"site_without_the_guest": {"neighbours": "6 Ni at a mean 2.34 Å and 4 Si at a mean 2.91 Å", "Voronoi_volume_A3": 12.3}, "guest_to_neighbours_A": {"Ni": [2.41, 2.43, 2.43, 2.48, 2.48, 2.5], "Si": [2.79, 2.79, 3.11, 3.19, 3.31, 3.31, 3.37, 3.37, 3.4, 3.4]}, "guest_Voronoi_volume_A3": 14.0, "largest_move_of_the_host_A": 0.14, "guest_Bader_charge_e": 0.38}}], "at_the_boundary": [{"form": "in place of Si, 0.3 Å from the plane", "r²SCAN": {"site_without_the_guest": {"neighbours": "7 Ni at a mean 2.35 Å and 9 Si at a mean 3.25 Å", "Voronoi_volume_A3": 12.1}, "guest_off_that_site_A": 0.4, "guest_to_neighbours_A": {"Ni": [2.39, 2.46, 2.46, 2.53, 2.53], "Si": [2.87, 2.88, 3.08, 3.22, 3.22, 3.44, 3.44]}, "guest_Voronoi_volume_A3": 15.3, "largest_move_of_the_host_A": 0.68, "guest_Bader_charge_e": 0.42, "segregation_energy_eV": -0.77}}, {"form": "in place of Si, 1.8 Å from the plane", "r²SCAN": {"site_without_the_guest": {"neighbours": "5 Ni at a mean 2.34 Å and 5 Si at a mean 2.83 Å", "Voronoi_volume_A3": 13.4}, "guest_to_neighbours_A": {"Ni": [2.42, 2.42, 2.43, 2.44, 2.54], "Si": [2.79, 2.8, 2.82, 2.98, 3.21, 3.35, 3.37, 3.38, 3.43]}, "guest_Voronoi_volume_A3": 15.0, "largest_move_of_the_host_A": 0.23, "guest_Bader_charge_e": 0.42, "segregation_energy_eV": -0.37}}, {"form": "in place of Si, 3.2 Å from the plane", "r²SCAN": {"site_without_the_guest": {"neighbours": "6 Ni at a mean 2.37 Å and 4 Si at a mean 2.83 Å", "Voronoi_volume_A3": 12.6}, "guest_to_neighbours_A": {"Ni": [2.45, 2.49, 2.49, 2.49, 2.49, 2.53], "Si": [2.77, 2.77, 2.96, 3.09, 3.3, 3.3, 3.36, 3.36, 3.46]}, "guest_Voronoi_volume_A3": 14.3, "largest_move_of_the_host_A": 0.15, "guest_Bader_charge_e": 0.36, "segregation_energy_eV": -0.25}}, {"form": "in place of Si, 2.6 Å from the plane", "r²SCAN": {"site_without_the_guest": {"neighbours": "6 Ni at a mean 2.32 Å and 5 Si at a mean 2.94 Å", "Voronoi_volume_A3": 12.1}, "guest_to_neighbours_A": {"Ni": [2.41, 2.44, 2.44, 2.45, 2.47, 2.48], "Si": [2.78, 2.79, 3.1, 3.19, 3.21, 3.28, 3.29, 3.36, 3.38, 3.44]}, "guest_Voronoi_volume_A3": 13.8, "largest_move_of_the_host_A": 0.2, "guest_Bader_charge_e": 0.38, "segregation_energy_eV": 0.03}}, {"form": "in place of Si, 3.3 Å from the plane (the tightest site)", "r²SCAN": {"site_without_the_guest": {"neighbours": "6 Ni at a mean 2.31 Å and 6 Si at a mean 3.03 Å", "Voronoi_volume_A3": 12.0}, "guest_to_neighbours_A": {"Ni": [2.39, 2.4, 2.4, 2.47, 2.47, 2.5], "Si": [2.78, 2.78, 3.05, 3.21, 3.34, 3.35, 3.39, 3.39, 3.4, 3.4]}, "guest_Voronoi_volume_A3": 13.8, "largest_move_of_the_host_A": 0.19, "guest_Bader_charge_e": 0.34, "segregation_energy_eV": 0.12}}], "lowest_form": {"segregation_energy_eV": {"r²SCAN": -0.77, "PBEsol": -0.73, "RPBE": -0.69}, "agreement": "The methods agree on the sign. In r²SCAN, PBEsol and RPBE the boundary binds the guest. They span 0.08 eV, or 10% of the largest."}, "cohesion": {"method": "The cell is parted at the weakest cut that was found for the clean boundary (others may be as weak) by 13 Å of vacuum, with a dipole correction, and relaxed. The change in the work of separation is the guest's energy on the faces less that in its lowest form at the boundary (Rice and Wang's measure), so a positive one strengthens it and a negative one embrittles it. This is ideal brittle parting, with no plasticity, and it matters only as far as the guest gathers there. r²SCAN relaxed 3 of the potential's forms on the faces.", "lab_check": "Too few measurements could be compared to pass or fail our changes to cohesion in conducting compounds. r²SCAN had the right sign for 0 of 2 guests that mechanical tests find to strengthen NiAl's boundaries, or for 2 of 2 with the guest left where the cut finds it. No other compound was checked.", "doubts": ["Some of these results are doubtful; see the notes after them."], "with_the_guest_in_its_lowest_form_on_or_just_under_either_face": {"form": "in place of Si, 0.6 Å beyond the outermost plane of a face that ends in Ni and Si", "r²SCAN": {"site_without_the_guest": {"neighbours": "5 Ni at a mean 2.30 Å"}, "guest_off_that_site_A": 0.57, "guest_to_neighbours_A": {"Ni": [2.53, 2.53, 2.53, 2.53, 2.77]}, "largest_move_of_the_host_A": 0.59, "guest_Bader_charge_e": -0.01, "change_in_work_function_eV": -0.03, "segregation_energy_eV": -2.24}, "change_in_work_of_separation_eV_per_guest": {"r²SCAN": -1.48, "PBEsol": -1.32, "RPBE": -1.37}, "at_this_coverage": {"r²SCAN": {"J_m2": -0.23, "percent_of_the_clean_work": -6.7}}, "agreement": "The methods agree on the sign. In r²SCAN, PBEsol and RPBE it lowers the work of separation of the boundary. They span 0.16 eV, or 11% of the largest."}, "with_the_guest_left_where_that_cut_finds_it": "the same form", "notes_on_the_results": {"doubts": ["So its faces are metastable, and the value of a guest that disturbs them is unsure by up to about 1.3 eV."]}}, "structure": {"about": "The lowest form at the boundary, relaxed in r²SCAN, in Å, from the guest outwards. The boundary is normal to z.", "cell": [[6.689, 7.559, 0.0], [-6.689, 7.559, 0.0], [0.0, 0.0, 26.658]], "atoms": "Sb 0.00 0.00 0.00; Ni 0.00 0.85 2.24; Ni 1.74 0.80 -1.54; Ni -1.74 0.80 -1.54; Ni -2.02 -1.52 -0.07; Ni 2.01 -1.52 -0.07; Si 1.71 -0.76 2.18; Si -1.71 -0.77 2.18; Ni -1.88 2.28 0.61; Ni 1.88 2.28 0.61; Si 0.00 0.53 -3.03; Si -1.72 -1.40 -2.33; Si 1.72 -1.40 -2.33; Ni 0.00 -2.86 -1.55; Si 3.41 0.41 -0.01; Si -3.41 0.41 -0.01; Si 0.00 3.72 0.44; Si 1.68 3.08 -1.57; Si -1.68 3.08 -1.58; Si 0.00 -3.91 0.47; Ni -1.58 -3.05 1.99; Ni 1.58 -3.05 1.99; Si -1.68 2.34 2.86; Si 1.68 2.34 2.87; Ni -3.35 0.84 2.18; Ni 3.35 0.84 2.18; Si 0.00 -0.26 4.19; Ni 0.00 -1.69 -3.86; Si -3.43 0.52 -3.00; Si 3.43 0.51 -3.00; Ni -1.68 2.02 -3.79; Ni 1.69 2.02 -3.79; Ni 3.35 -2.92 -1.66; Ni -3.35 -2.93 -1.66; Si -3.36 -3.41 0.54; Si 3.36 -3.41 0.54; Si 0.00 -3.31 3.59; Ni 0.00 2.04 4.44; Ni 0.00 4.66 -1.58; Ni 1.70 -1.80 4.34; Ni -1.70 -1.80 4.34; Si 1.66 -4.48 -1.55; Si -1.66 -4.48 -1.55; Ni -4.81 -1.53 -0.08; Ni 4.82 -1.53 -0.08; Si 0.00 3.57 -3.60; Ni -1.56 4.51 1.98; Ni 1.56 4.51 1.98; Ni 0.00 0.52 -5.28; Si 0.00 -3.94 -3.58; Si -3.35 -0.22 4.17; Si 3.35 -0.22 4.17; Ni -3.36 -1.70 -3.90; Ni 3.37 -1.70 -3.90; Ni 5.17 0.76 -1.45; Ni -5.17 0.76 -1.45; Si 5.03 -0.74 2.09; Si -5.03 -0.74 2.09; Si 0.00 4.24 3.59; Ni -1.87 -5.29 0.62; Ni 1.87 -5.29 0.62; Si -5.02 -1.41 -2.33; Si 5.02 -1.41 -2.33; Si 1.67 -1.05 -5.42; Si -1.68 -1.06 -5.43; Si -3.36 -3.29 3.49; Si 3.36 -3.29 3.49; Ni -3.34 2.07 4.42; Ni 3.35 2.06 4.42; Ni 1.68 0.43 5.75; Ni -1.68 0.42 5.76; Si -3.35 3.58 -3.64; Si 3.35 3.58 -3.64; Si -1.68 -5.21 2.87; Si 1.68 -5.21 2.87; Ni 3.36 0.52 -5.28; Ni -3.36 0.52 -5.28; Ni 1.67 -3.32 -5.20; Ni -1.67 -3.32 -5.21; Si 1.68 2.02 -6.05; Si -1.68 2.02 -6.06; Ni 0.00 -3.28 5.82; Si 1.67 2.69 5.96; Si -1.68 2.69 5.98; Ni -5.02 -1.78 4.31; Ni 5.02 -1.78 4.31; Ni 1.65 -5.52 -3.79; Ni -1.65 -5.52 -3.79; Ni 1.67 4.22 -5.21; Ni -1.67 4.22 -5.22; Ni 0.00 -6.68 2.10; Ni 0.00 5.83 -3.89; Si 1.68 -1.78 6.59; Si -1.68 -1.78 6.60; Ni 0.00 -5.52 4.42; Ni 0.00 4.27 5.82; Si 0.00 0.15 7.31; Si 0.00 -0.52 -7.38; Si 0.00 7.41 0.09; Ni 3.35 -3.28 5.79; Ni -3.35 -3.28 5.79; Si -5.03 -1.07 -5.44; Si 5.02 -1.08 -5.46; Ni -5.03 0.43 5.74; Ni 5.02 0.43 5.74; Si 0.00 -3.60 -6.78; Si 0.00 -7.08 -3.08; Ni 0.01 1.74 -7.62; Si 0.00 3.94 -6.78; Si 1.67 -4.86 5.96; Si -1.67 -4.87 5.97; Ni 1.67 -2.10 -7.52; Ni -1.67 -2.10 -7.57; Si -3.35 0.16 7.31; Si 3.36 0.16 7.31; Si -3.35 -0.52 -7.39; Si 3.35 -0.52 -7.39; Si 1.67 -5.52 -6.05; Si -1.67 -5.53 -6.06; Si -3.34 -3.60 -6.78; Si 3.35 -3.60 -6.78; Ni 1.68 1.66 8.06; Ni 0.01 -2.05 8.15; Si 0.00 7.34 4.12; Ni -1.67 1.66 8.11; Si -5.02 -1.77 6.57; Si 5.02 -1.78 6.58; Ni 3.34 1.75 -7.62; Ni -3.36 1.75 -7.62; Si 0.00 3.24 7.93; Ni 0.00 -7.04 -5.31; Si 0.00 -4.31 7.92; Ni 3.35 -2.05 8.15; Ni -3.36 -2.05 8.15; Ni -1.67 0.10 -8.93; Ni 1.67 0.14 -8.93; Si -3.34 3.25 7.91; Si 3.34 3.25 7.91; Ni 1.67 5.45 -7.54; Ni -1.67 5.45 -7.58; Ni 0.00 0.17 9.58; Ni 0.01 -5.81 -7.62; Si -1.67 2.39 -9.18; Ni -5.02 1.67 8.06; Ni 5.02 1.67 8.10; Si 1.67 2.39 -9.24; Ni -0.01 -3.60 -9.04; Ni 0.01 5.51 8.15; Ni -0.01 3.96 -9.05; Si -1.68 -1.39 9.71; Si 1.67 -1.39 9.77; Si 1.67 -2.07 -9.75; Ni -3.34 0.17 9.58; Ni 3.35 0.17 9.58; Si 0.00 7.04 -7.40; Si -1.67 -2.10 -9.87; Ni 5.02 0.11 -8.93; Ni -5.02 0.14 -8.94; Ni 1.67 -3.64 9.47; Ni -1.68 -3.68 9.46; Ni -3.34 -3.60 -9.04; Ni 3.35 -3.60 -9.04; Ni -1.67 3.88 9.46; Ni 1.67 3.91 9.47; Si 0.00 -7.41 7.31; Si 0.00 -0.17 -10.48; Si 1.67 1.71 10.29; Si -1.67 -5.16 -9.19; Si -1.67 1.67 10.41; Si 1.67 -5.16 -9.24; Si -3.34 -0.17 -10.48; Si 3.35 -0.17 -10.48; Si 5.02 -1.39 9.72; Si -5.02 -1.39 9.77; Si 1.67 5.49 -9.76; Ni -1.67 1.34 -11.16; Si -1.67 5.46 -9.88; Ni 1.67 1.30 -11.29; Si -5.02 1.71 10.28; Si 0.00 3.61 11.01; Ni 0.13 -2.33 -11.36; Si 0.01 2.91 -11.24; Si 5.02 1.67 10.41; Si 0.00 -3.95 11.01; Si 0.01 -0.87 11.77; Ni 0.13 1.44 11.89; Ni 3.22 -2.33 -11.36; Ni -1.67 -2.44 11.69; Si -3.34 3.61 11.01; Si 3.35 3.61 11.01; Si 3.34 2.91 -11.24; Si -3.35 2.91 -11.24; Ni 0.00 -7.39 9.57; Ni -3.47 -2.33 -11.36; Si 0.01 -4.65 -11.24; Ni 1.67 -2.48 11.82; Si 3.34 -0.87 11.77; Si -3.35 -0.87 11.77; Ni 5.02 1.34 -11.16; Ni 3.22 1.44 11.89; Ni -5.02 1.30 -11.29; Ni -3.47 1.44 11.89; Ni 0.13 5.22 -11.36; Ni -0.26 -0.09 -12.72; Si 0.00 7.39 -10.48; Ni -1.67 5.12 11.69; Ni 1.67 5.08 11.82; Si -1.67 -2.01 -12.76; Si 1.67 -1.34 -12.86; Ni -3.08 -0.09 -12.72; Ni 3.61 -0.09 -12.72; Ni 0.13 -6.11 11.89; Si -1.67 1.77 13.29; Si 0.01 6.69 11.77; Si 1.67 2.44 -13.27; Ni -0.26 3.69 13.25; Ni -0.26 -3.87 13.25; Si -5.02 -1.34 -12.86; Si -1.67 5.55 -12.76; Ni -3.08 3.69 13.25; Ni -3.08 -3.87 13.25; Ni 6.43 -0.09 -12.72; Si 5.02 1.77 13.29; Si 1.67 -5.12 -13.27"}, "notes_on_the_results": {"doubts": ["A form that counts at the boundary moves three or more of the host's atoms by over 0.6 Å in this narrow cell, so its energy may depend on the coverage. "]}, "run_times": ["relaxations with the learned potential PET-MAD, which propose the guest's sites, 3 runs (96 to 224 atoms): 48 to 520 s each on 16 vCPUs (AMD EPYC).", "r²SCAN relaxation, 2 runs (96 atoms): 78 to 98 s each on 8 vCPUs (AMD EPYC).", "r²SCAN single point, with a search for lower electronic states, in the DFT code, 2 runs (96 atoms): 336 to 394 s each on 8 vCPUs (AMD EPYC).", "PBEsol stresses of the perfect crystal, for its lattice, in the DFT code (8 atoms): 54 s on 16 vCPUs (AMD EPYC).", "PBEsol single point, with a search for lower electronic states, in the DFT code, 2 runs (96 atoms): 165 to 200 s each on 8 vCPUs (AMD EPYC).", "RPBE stresses of the perfect crystal, for its lattice, in the DFT code (8 atoms): 49 s on 16 vCPUs (AMD EPYC).", "RPBE single point, with a search for lower electronic states, in the DFT code, 2 runs (96 atoms): 156 to 172 s each on 8 vCPUs (AMD EPYC).", "r²SCAN relaxation, 7 runs (224 atoms): 11 to 38 s each on one H200.", "r²SCAN relaxation, 8 runs (224 atoms): 149 to 340 s each on 16 vCPUs (AMD EPYC).", "r²SCAN single point, with a search for lower electronic states, in the DFT code, 11 runs (224 atoms): 47 to 81 s each on one H200.", "PBEsol single point, with a search for lower electronic states, in the DFT code (224 atoms): 467 s on 16 vCPUs (AMD EPYC).", "PBEsol single point, with a search for lower electronic states, in the DFT code, 2 runs (224 atoms): 30 to 38 s each on one H100.", "RPBE single point, with a search for lower electronic states, in the DFT code (224 atoms): 507 s on 16 vCPUs (Intel Xeon).", "RPBE single point, with a search for lower electronic states, in the DFT code, 3 runs (224 atoms): 33 to 40 s each on one H200.", "r²SCAN relaxation (224 atoms): 20 s on one H100.", "PBEsol single point, with a search for lower electronic states, in the DFT code (224 atoms): 35 s on one H200."]}